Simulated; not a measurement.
{"formula": "SrB2O4", "space_group": "Pbcn", "property": "band gap under pressure", "method": {"name": "r²SCAN, from cells of slightly less and more volume with the shape and atoms relaxed, at 0 K", "program": "dft", "known_error": "In our tests of r²SCAN on nine mostly stiff crystals without moments, the gap's dE/d ln V was on average 1.0 eV from the measured one and its dE/dP 7 meV per GPa, though a soft crystal's error per GPa can be many times that."}, "notes": ["The remaining notes are on the crystal's structure and ground state.", "A real form can lie above another if it is made at high pressure or temperature. DFT can also misrank two forms, as r²SCAN puts rutile above anatase, and hcp Co above bcc.", "The gap in r²SCAN is typically 20 to 30% too narrow, by our tests."], "structure": {"cell": {"a": 12.033, "b": 4.343, "c": 6.583}, "sites": [["Sr", "4c", 0, 0.2382, 0.25], ["B", "8d", 0.1943, 0.3305, 0.6262], ["O", "8d", 0.091, 0.2364, 0.5944], ["O", "8d", 0.2112, 0.3503, 0.1471]], "relaxed_in": "r²SCAN", "starting_structure": "a measured one from the Crystallography Open Database"}, "values": {"gap_slope_with_pressure_meV_per_GPa": 88.5, "gap_slope_with_log_volume_eV": -5.43, "least_direct_gap_slope_with_log_volume_eV": -5.42, "hydrostatic_bulk_modulus_GPa": 61.4}, "ground_state": {"method": "r²SCAN", "program": "dft", "energy_above_hull_meV_per_atom": 7, "band_gap_eV": 5.64, "magnetic_order": "none"}, "notes_on_the_results": {"notes": ["With 2% less and more volume (steps of 0.02 in ln V), and the shape and atoms relaxed, the pressure changes by +1.27 and −1.19 GPa, which is a bulk modulus of 61.4 GPa. Each 1% of volume changes a by 0.04%, b by 0.14% and c by 0.83%.", "The r²SCAN gap changes by +110 meV when squeezed and by −108 meV when stretched, so dE/d ln V is −5.43 eV and dE/dP is 88.5 meV per GPa.", "The least direct gap changes by +109 meV when squeezed and by −108 meV when stretched, so its dE/d ln V is −5.42 eV and its dE/dP is 88.2 meV per GPa.", "The remaining notes are on the crystal's structure and ground state.", "The crystal lies 7 meV per atom above another structure of this formula, one built by analogy with a form of SrB₂S₄, in space group P2_1/c."]}, "run_times": {"this_property": ["r²SCAN relaxation in a fixed cell, 6 runs (28 atoms, 126 k-points): from 14 s (3 steps) to 26 s (5 steps) on 16 vCPUs (AMD EPYC), summing to 1.9 min.", "r²SCAN single point with band energies, 3 runs (28 atoms, bands at 40 k-points): from 8 s (30 k-points) to 13 s (24 k-points) on 16 vCPUs (AMD EPYC), summing to 31 s.", "Together these used 38 vCPU-minutes."]}}